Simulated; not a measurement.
{"formula": "V4Cr5", "space_group": "I4/mmm", "property": "magnetic ground state among collinear orders", "method": {"name": "r²SCAN", "program": "dft", "known_error": "On metals of V to Ni other than oxides and halides in our tests, it told rightly whether a magnet has a net moment or is an antiferromagnet in 82 of 96, made strong magnets' net moments 14% too large on average, and gave moments to 13 of 22 that have no magnetic order. Its competing phases and elements may have used any of our builds. Put on one zero, their energies agreed within 0.13 meV per atom in nine of ten, but about one magnetic run in fifty ended in another state."}, "notes": ["The moments are spins alone, and a site's is that within a sphere whose radius is about 0.4 of its atom's shortest bond.", "A label such as Cr1 counts that element's sites, in the structure's order.", "r²SCAN puts the magnetic metals Cr, Fe and Co too low in energy beside many of their compounds, so one that has been made can seem unstable, most of all where that element is among its competing phases.", "Plain r²SCAN's moments in the antiferromagnetic metals that we tested were about right where the measured ones are large, but 1 to 2 μB too high where those are about 2 μB or less. Plain r²SCAN also gives moments, small or large, to many metals that have no magnetic order."], "caution": "Some of these results are doubtful; see the notes after them.", "structure": {"cell": {"a": 8.859, "c": 2.918}, "sites": [["V", "8i", 0.3296, 0, 0], ["Cr", "2a", 0, 0, 0], ["Cr", "8h", 0.3334, 0.3334, 0]], "relaxed_in": "r²SCAN", "starting_structure": "a calculated one from the Alexandria database"}, "values": {"magnetic_order": "antiferromagnetic", "kind_of_order_is_decided_in_this_method": true, "net_moment_μB_per_formula_unit": 0.0, "site_moments_μB": {"V": [0.81, -0.81], "Cr1": [2.13, -2.13], "Cr2": [1.79, -1.79]}, "list_of_orders": [{"order": "the ground state's order (spins opposed in all of the Cr2–V pairs at 2.53 Å and all of the Cr2–Cr2 pairs at 2.55 Å)", "energy_meV_per_magnetic_atom": -64}, {"order": "spins opposed in all of the Cr2–V pairs at 2.53 Å and none of the Cr2–Cr2 pairs at 2.55 Å (0.6 μB on V and 1.1 to 1.9 μB on Cr)", "energy_meV_per_magnetic_atom": -24}, {"order": "no moments", "energy_meV_per_magnetic_atom": 0}]}, "ground_state": {"method": "r²SCAN", "program": "dft", "energy_above_hull_meV_per_atom": 55}, "notes_on_the_results": {"notes": ["By their coarse meshes of k-points, the list's energies can be several meV off.", "Spins are opposed in all of the Cr2–V pairs at 2.53 Å and in all of the Cr1–Cr2 pairs at 2.55 Å. The spins form alternating (001) layers, 1.5 Å apart.", "This is the lowest state found from 28 collinear starts. The list's distances and energies, per V or Cr atom, are from rougher runs with fewer k-points, on one structure close to the final one. With the two compared states relaxed and with the full k-points, this state lies 31 meV per V or Cr atom below the state without moments."]}}